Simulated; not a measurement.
{"formula": "Ge", "space_group": "P6_3/mmc", "property": "point defect", "of": {"defect": "P on Ge's site"}, "method": {"name": "r²SCAN supercell at one k-point, searched from several starting structures in PBEsol, corrected for its size, and set against HSE06's band edges", "program": "VASP 6.6.1, with our DFT code for the band edges and the permittivity, and pydefect 0.10.1 for the correction", "known_error": "Twenty donors' levels were 0.15 eV from measured ones on average, but the seven deeper than 0.1 eV were 0.4 off and the worst 1.4; formation energies were 0.5 eV off for Schottky and Frenkel pairs, nearly all in halides, and a like calculation of neutral oxygen vacancies was 0.8 eV off; those tests had no host whose gap r²SCAN closes."}, "caution": "Some of these results are doubtful; see the notes after them.", "values": {"host_band_gap_eV": 0.39, "stable_charges": [1, 0], "further_charges_may_be_stable": true, "transition_levels": [{"charges": "+1/0", "above_valence_band_eV": 0.38, "below_conduction_band_eV": 0.01, "kind": "shallow donor"}], "formation_energy_with_fermi_level_at_valence_band_top_eV": {"+1": 0.34, "0": 0.72, "-1": 1.88}, "formation_energy_with_fermi_level_in_mid_gap_eV": 0.53, "growth_for_these_energies": {"favours_the_defect": "most", "chemical_potentials_from_elements_at_0_K_eV": {"P": -0.05, "Ge": 0.0}, "in_equilibrium_with": ["the phases into which the crystal would decompose, in its place", "solid GeP from the Materials Project"]}}, "measured": ["Measured on Ge (Fd-3m): defect level below the conduction band 0.012 eV (for P, shallow donor).", "Measured on Ge (diamond, Fd-3m): defect level below the conduction band 0.012 eV (for P, donor).", "Measured on Ge (diamond, Fd-3m): defect level below the conduction band 0.013 eV (for P, donor).", "Measured on Ge (phase not stated): defect level below the conduction band 0.0128 eV (for P, 4.2 K, donor, optical ionization energy, infrared absorption)."], "structure": {"cell": {"a": 3.996, "c": 6.603}, "sites": [["Ge", "4f", "1/3", "2/3", 0.063]], "relaxed_in": "r²SCAN", "starting_structure": "a calculated one from the Materials Project"}, "ground_state": {"method": "r²SCAN", "program": "our DFT code", "energy_above_hull_meV_per_atom": 16, "magnetic_order": "none"}, "notes_on_the_results": {"notes": ["Charges from +1 to −1 were calculated, in a supercell of 48 atoms whose images lie 10.4 Å apart. There, at one mean-value k-point, away from Γ, VASP relaxed ten defect structures with PBEsol, and then, with r²SCAN, the best at each charge that the defect held. A relaxation stops, often at its first step in the second functional, once it is predicted to gain under 4 meV more in the first or 8 meV in the second, and that gain is counted. One that runs out of steps may have up to 50 meV left. The size correction (after Kumagai and Oba) uses a static permittivity of 13.9 to 15.6 by axis, from our DFT code's perturbation theory with r²SCAN. That functional gives this crystal a direct gap of only 0.10 eV, so the permittivity is a rough one, from a coarse k-mesh that avoids the points of high symmetry.", "Aligned by the mean electrostatic potential, HSE06's valence-band top lies 0.11 eV below r²SCAN's, and its conduction-band bottom 0.17 eV above r²SCAN's, whose gap is 0.11 eV with the supercell's settings. Unless it is said below, a deep level stays put while those edges move, so its depth changes by that edge's shift.", "The level (+1/0) is shallow: no deeper state of its electron was found by a search that began in PBEsol, and a hydrogen-like model with a calculated band mass of 0.12 free-electron masses binds it by under 0.01 eV. No negative state was found to be stable in the gap (though the crossing (+1/−1) lies only 0.38 eV inside the conduction band).", "At a charge of +1, it has 4 Ge at 2.40 to 2.44 Å, where Ge had 4 Ge at 2.46 Å.", "At a charge of −1 it or the atoms near it can rearrange, but the best such structure that was found misses being stable by 0.77 eV where it comes nearest: it has 3 Ge at 2.33 to 2.36 Å, where Ge had 4 Ge at 2.46 Å, and lies 1.2 Å off the site.", "These energies put the crystal 16 meV per atom above its competing phases of other formulas, which is within the functional's error, so it is taken as level with them, which narrows the chemical potentials' range or fixes them.", "A DX centre isn't ruled out, since the search has missed that deep state of charge −1 in other such donors. With so narrow a gap in r²SCAN the bands are far from parabolic, so the band mass is rough, and so is a shallow level's depth. Only the nearest neighbours are listed, so longer bonds may be left out.", "The remaining notes are on the crystal's structure and ground state.", "Another structure of this formula, a measured one (COD 9011999) in space group Fd-3m, lies 15 meV per atom below the crystal.", "In r²SCAN, a gap as narrow as this crystal's is often half the real one, or less."]}, "run_times": {"this_property": ["Our DFT code, r²SCAN single point, 2 runs (4 atoms): 5 s (144 k-points) and 12 s (2,890 k-points) on 4 vCPUs (AMD EPYC).", "Our DFT code, HSE06 single point with band energies, 3 runs (4 atoms, 196 k-points): from 17 s (bands at 1 k-point) to 19 s (bands at 3 k-points) on 16 vCPUs (AMD EPYC), summing to 55 s.", "Our DFT code, r²SCAN single point with band energies (4 atoms, 320 k-points, bands at 4 k-points): 4 s on 4 vCPUs (AMD EPYC).", "Our DFT code, r²SCAN DFPT permittivity and Born charges with their ground state (4 atoms, 144 k-points): 2.2 min on 4 vCPUs (AMD EPYC).", "Our DFT code, r²SCAN DFPT Γ-point phonons with their ground state (4 atoms, 144 k-points): 3.0 min on 4 vCPUs (AMD EPYC).", "pydefect, finite-size charge corrections, 9 runs: 2 to 3 s each on 4 vCPUs (AMD EPYC), summing to 19 s.", "Its runs, timed or not, include those on the perfect crystal, and any on an element, but not those behind its hull of competing phases."]}}